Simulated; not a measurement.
{"formula": "C10H10MnN8O6", "space_group": "P-1", "property": "Bader charges", "method": {"name": "r²SCAN+rVV10, with Bader's analysis of the density", "program": "our DFT code", "known_error": "In our tests on over 100 crystals, our DFT code's and VASP's mean charges of an element differed by 0.01 e in the median, and by about 0.3 e at most, in perchlorates, where our DFT code's match a calculation with all the electrons."}, "notes": ["Sites are numbered by element in the order of the structure's list, and are given only where an element's atoms differ by 0.05 e or more.", "A Bader charge is not an oxidation state: in a salt it's usually smaller, and in an alloy it also counts how the atoms share the space.", "Our own script averages the atoms' charges, and gives any maximum of the density on a bond between two like atoms of a non-metal or metalloid to those atoms.", "The remaining notes are on the crystal's structure and ground state.", "Without a U, the gap in r²SCAN+rVV10 of a compound with moments on an open d shell can be several times too narrow.", "r²SCAN+rVV10 can choose the wrong magnetic order, or give one to a crystal that really has none."], "caution": "The crystal's structure or ground state is in some doubt; see the notes after the results.", "structure": {"cell": {"a": 4.802, "b": 8.267, "c": 9.191, "alpha": 73.92, "beta": 91.15, "gamma": 76.42}, "sites": [["Mn", "1a", 0, 0, 0], ["C", "2i", 0.1219, 0.2728, 0.1259], ["C", "2i", 0.1276, 0.4472, 0.3028], ["C", "2i", 0.1326, 0.771, 0.6436], ["C", "2i", 0.2074, 0.4034, 0.1685], ["C", "2i", 0.3068, 0.9728, 0.6674], ["O", "2i", 0.1751, 0.2189, 0.011], ["O", "2i", 0.2039, 0.5639, 0.3453], ["O", "2i", 0.365, 0.819, 0.1468], ["N", "2i", 0.0452, 0.6435, 0.6062], ["N", "2i", 0.0512, 0.8085, 0.773], ["N", "2i", 0.1642, 0.9398, 0.7898], ["N", "2i", 0.2947, 0.873, 0.5738], ["H", "2i", 0.1082, 0.612, 0.5075], ["H", "2i", 0.3223, 0.717, 0.2203], ["H", "2i", 0.3393, 0.4758, 0.097], ["H", "2i", 0.4265, 0.0712, 0.6457], ["H", "2i", 0.4641, 0.2196, 0.9032]], "relaxed_in": "r²SCAN+rVV10", "starting_structure": "a measured one from the Crystallography Open Database"}, "values": {"mean_charges_e": {"Mn": 1.57, "C": 1.07, "O": -1.28, "N": -1.09, "H": 0.42}, "charges_of_unlike_sites_e": {"C1": 1.25, "C2": 1.35, "C3": 1.65, "C4": 0.02, "C5": 1.07, "N1": -1.37, "N2": -0.96, "N3": -0.82, "N4": -1.21, "H1": 0.56, "H2": 0.65, "H3": 0.06, "H4": 0.18, "H5": 0.64}, "mean_basin_volumes_Å3": {"Mn": 10.5, "C": 7.1, "O": 17.5, "N": 13.7, "H": 3.7}}, "ground_state": {"method": "r²SCAN+rVV10", "program": "our DFT code", "energy_above_hull_meV_per_atom": 162, "magnetic_order": "ferromagnetic", "kind_of_order_is_decided_in_this_method": false}, "notes_on_the_results": {"notes": ["The remaining notes are on the crystal's structure and ground state.", "Its volume ends 5% smaller than in the measured structure from which it began. The calculation leaves out thermal and zero-point expansion.", "The magnetic order is undecided, since the lowest states are too close to rank with confidence.", "The gap depends on the order: in r²SCAN+rVV10 and on the same k-points, another state, with opposed spins and no net moment, has a gap that is 0.05 eV wider."]}, "run_times": {"this_property": ["Our DFT code, r²SCAN+rVV10 single point with Bader charges (35 atoms, 128 k-points, spin-polarised): 1.7 min on 16 vCPUs (Intel Xeon)."]}}